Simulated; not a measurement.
{"property": "segregation of a dopant, solute or vacancy to a planar fault", "host": "Al", "host_structure": "fcc", "fault": "coherent twin boundary on (1 1 1)", "guest": "Se on a site of Al", "series": ["Guests on sites of Al at the coherent twin boundary on (1 1 1) in fcc Al"], "definition": "A segregation energy is that of the cell with the guest at a site, less that with it at the reference, 9.2 Å from the fault's middle. A negative one means that the fault binds the guest.", "method": "r²SCAN in VASP 6.6.1, with plane waves and PAW, in a fixed periodic cell of 192 sites, in which the faults lie 18 Å apart and the guest 9.8 Å from its images. The learned potential PET-MAD, which knows no charge, relaxed 15 starts, with the guest or its neighbours pushed off each site. r²SCAN relaxed every atom, from each ideal site and from a form off it, with no shake to break a start's symmetry. It took the PAW files Al and Se, and our own optimiser moved the atoms. Any Bader charges are critic2's, on VASP's grid, and any moments are within the PAW spheres. The plane waves had a cutoff of 350 eV, with Gaussian smearing of 0.2 eV, and energies are taken to zero width. It was relaxed on 4×4×1 k-points, and its energy is on 10×10×2. Each final structure was run with and without spin, on the coarser mesh, and the lower state kept. PBEsol and RPBE repeated the main sites as single points on r²SCAN's structures, at 350 and 350 eV. The structures were scaled by 1.007 for PBEsol and 1.018 for RPBE, which brings the pure host to that functional's own volume. There is no spin–orbit coupling, and no vibration or temperature. Neighbours are listed out to 3.44 Å, or to 1.22 times the nearest one's distance if that is more. The clean fault's and the perfect crystal's values are from smaller cells, with their own meshes and cutoffs.", "known_errors": "No segregation energy has been checked directly. The changes that they imply in an intrinsic fault's energy missed their check against four measured alloys of Cu and Ag, with 5 to 10% of solute: all fell, as measured, but the median error was 75% (8 mJ/m²), and the three of Cu fell too far. Wider or longer cells, or denser k-meshes, moved the energies of ten substitutional solutes in nonmagnetic elemental metals by 0.005 eV (5%) on average, and at most by 0.02. Larger cells weren't tried in compounds. A search with three times the starts and no symmetry changed one of 13 cases drawn at random, none of them an interstitial, by over 0.01 eV. That was Ni in TiN, by 0.06, which can leave its site in several directions. A metal's expansion is an estimate, corrected by the finer mesh's stress and a guessed stiffness, and can differ by 0.05 Å from its relaxed structure's. Any checks and tests that are quoted were made in another program, our DFT code, on like cells. On six nonmagnetic solutes in metals, the two programs' segregation energies differed on average by 0.005 eV (6%) in r²SCAN, and 0.006 (9%) in PBEsol and RPBE.", "doubts": ["Some of these results are doubtful; see the notes after them."], "segregation_energy_on_the_site_nearest_the_fault's_middle_eV": {"r2SCAN": -0.08, "PBEsol": -0.075, "RPBE": -0.079}, "agreement": "The methods agree on the sign. They span 0.005, or 6% of their mean size.", "sites": [{"height_ang": 0.0, "segregation_energy_eV": {"r2SCAN": -0.08, "PBEsol": -0.075, "RPBE": -0.079}, "r2SCAN": {"without_the_guest": {"stacking": "hexagonal", "neighbours_ang": "6 Al at 2.821, 6 Al at 2.838"}, "neighbours_ang": "6 Al at 2.866, 6 Al at 2.891", "move_off_the_site_ang": 0.0, "bader_charge_e": -1.4, "segregation_on_the_coarser_mesh_eV": -0.093}}, {"height_ang": -2.32, "segregation_energy_eV": {"r2SCAN": -0.066, "PBEsol": -0.071, "RPBE": -0.081}, "r2SCAN": {"without_the_guest": {"stacking": "cubic", "neighbours_ang": "9 Al at 2.820, 3 Al at 2.838"}, "neighbours_ang": "2 Al at 2.721, 1 Al at 2.740, 1 Al at 2.852, 1 Al at 2.857, 1 Al at 2.870, 1 Al at 2.876, 1 Al at 2.886, 1 Al at 2.891, 1 Al at 3.033, 1 Al at 3.047, 1 Al at 3.052", "move_off_the_site_ang": 0.22, "bader_charge_e": -1.5, "segregation_on_the_coarser_mesh_eV": -0.114}}, {"height_ang": -4.62, "segregation_energy_eV": {"r2SCAN": -0.028}, "r2SCAN": {"without_the_guest": {"stacking": "cubic", "neighbours_ang": "9 Al at 2.820, 3 Al at 2.824"}, "neighbours_ang": "1 Al at 2.787, 2 Al at 2.798, 2 Al at 2.857, 1 Al at 2.861, 2 Al at 2.872, 1 Al at 2.878, 1 Al at 2.956, 1 Al at 2.964, 1 Al at 2.969", "move_off_the_site_ang": 0.12, "bader_charge_e": -1.5, "segregation_on_the_coarser_mesh_eV": -0.065}}, {"height_ang": -6.93, "segregation_energy_eV": {"r2SCAN": -0.023}, "r2SCAN": {"without_the_guest": {"stacking": "cubic", "neighbours_ang": "12 Al at 2.822"}, "neighbours_ang": "6 Al at 2.862, 6 Al at 2.875", "move_off_the_site_ang": 0.0, "bader_charge_e": -1.5, "segregation_on_the_coarser_mesh_eV": -0.104}}, {"height_ang": -9.24, "role": "the reference", "stands_at_eV": 0.0, "r2SCAN": {"without_the_guest": {"stacking": "cubic", "neighbours_ang": "12 Al at 2.821"}, "neighbours_ang": "6 Al at 2.865, 6 Al at 2.872", "move_off_the_site_ang": 0.0, "bader_charge_e": -1.5}}], "change_in_the_fault's_energy_for_each_percent_of_those_sites_mJ_per_m2": {"about": "It's an estimate for dilute guests spread at random, with no segregation. One part sums the energies on the 5 atomic planes of Al nearest the fault, and is uncertain by about 2.7, from the reference alone. The other is from the clean fault's energies in our DFT code under biaxial strains of ±2%, as each per cent changes the lattice by +0.122%, taken as alike along all axes.", "r2SCAN": -6.1, "its_parts": {"from_the_sites": -6.2, "from_the_lattice": 0.1}}, "relaxation_volume_at_the_reference_from_the_cell's_pressure_r2SCAN_ang3": 5.8, "clean_fault_r2SCAN": {"energy_mJ_per_m2": 64.7, "expansion_along_the_normal_ang": 0.02, "volume_for_each_site_ang3": 15.91}, "perfect_crystal_r2SCAN": {"space_group": "Fm-3m (225)", "unstrained_cell_to_which_the_indices_refer": {"a_ang": 3.989, "b_ang": 3.989, "c_ang": 3.989, "alpha": 90.0, "beta": 90.0, "gamma": 90.0}, "bulk_modulus_at_fixed_shape_and_sites_GPa": 93}, "structures_r2SCAN": {"about": "The atoms are those nearest the guest, in Å from it, with z along the fault's normal.", "cell_ang": [[8.462, -4.885, 0.0], [0.0, 9.771, 0.0], [0.0, 0.0, 36.941]], "at_a_height_of_0.0_ang": ["Se 0.000 0.000 0.000", "Al 1.450 2.471 0.000", "Al 2.866 0.020 0.000", "Al -1.415 -2.492 0.000", "Al 1.415 -2.492 0.000", "Al -2.866 0.020 0.000", "Al -1.450 2.471 0.000", "Al -1.436 0.829 -2.369", "Al -1.436 0.829 2.369", "Al 0.000 -1.659 -2.369", "Al 0.000 -1.659 2.369", "Al 1.436 0.829 -2.369", "Al 1.436 0.829 2.369", "Al -2.795 -1.614 -2.314", "Al -2.795 -1.614 2.314", "Al 2.795 -1.614 -2.314", "Al 2.795 -1.614 2.314", "Al 0.000 3.227 -2.314", "Al 0.000 3.227 2.314", "Al -4.217 -2.434 0.000", "Al 0.000 4.869 0.000", "Al 4.217 -2.434 0.000", "Al -2.842 3.266 -2.331", "Al -2.842 3.266 2.331", "Al 1.407 -4.094 -2.331", "Al 1.407 -4.094 2.331", "Al -1.410 -0.814 -4.650", "Al -1.410 -0.814 4.650", "Al 0.000 1.628 -4.650", "Al 0.000 1.628 4.650"], "at_the_reference": ["Se 0.000 0.000 0.000", "Al 1.432 2.481 0.000", "Al 2.865 0.000 0.000", "Al -1.432 -2.481 0.000", "Al 1.432 -2.481 0.000", "Al -2.865 0.000 0.000", "Al -1.432 2.481 0.000", "Al 1.435 0.828 -2.346", "Al -1.435 -0.828 2.346", "Al 1.435 -0.828 2.346", "Al 0.000 -1.656 -2.346", "Al 0.000 1.656 2.346", "Al -1.435 0.828 -2.346", "Al 2.798 1.615 2.299", "Al -2.798 -1.615 -2.299", "Al 0.000 -3.230 2.299", "Al 2.798 -1.615 -2.299", "Al -2.798 1.615 2.299", "Al 0.000 3.230 -2.299", "Al 0.000 -4.885 0.000", "Al -4.231 2.443 0.000", "Al 2.838 -3.264 2.311", "Al 1.408 -4.089 -2.311", "Al -1.408 4.089 2.311", "Al -2.838 3.264 -2.311", "Al 1.409 0.814 4.631", "Al -1.409 -0.814 -4.631", "Al 0.000 -1.627 4.631", "Al 1.409 -0.814 -4.631", "Al -1.409 0.814 4.631"]}, "notes_on_the_results": {"doubts": ["The two farthest sites differ by 0.023 eV, or 29% of the largest energy near the fault, so the reference is that uncertain.", "The lowest form found isn't the same at every site, so a lower one may have been missed at some."]}, "run_times": ["r²SCAN relaxation of the perfect crystal, in VASP (1 atoms): 258 s on 16 vCPUs (AMD EPYC).", "r²SCAN relaxation of a fault, with single points of it and of the perfect crystal, in VASP (16 atoms): 1,008 s on 32 vCPUs (AMD EPYC).", "a search of a guest's sites and forms on the learned potential PET-MAD (192 atoms): 67 s on 16 vCPUs (AMD EPYC).", "r²SCAN runs of the wide cell without a guest, in VASP, 2 runs (192 atoms): 2,460 to 6,340 s each on 32 vCPUs (AMD EPYC).", "r²SCAN relaxation and single point of a guest at one site, in VASP, 10 runs (192 atoms): 5,402 to 34,433 s each on 32 vCPUs (AMD EPYC, Intel Xeon).", "PBEsol search for the perfect crystal's volume, in VASP (1 atoms): 50 s on 16 vCPUs (AMD EPYC).", "PBEsol single points on r²SCAN's structures, in VASP, 3 runs (192 atoms): 2,815 to 10,692 s each on 32 vCPUs (AMD EPYC, Intel Xeon).", "RPBE search for the perfect crystal's volume, in VASP (1 atoms): 55 s on 16 vCPUs (AMD EPYC).", "RPBE single points on r²SCAN's structures, in VASP, 3 runs (192 atoms): 2,509 to 17,989 s each on 32 vCPUs (AMD EPYC, Intel Xeon)."]}